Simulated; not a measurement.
{"film": "W", "face": "W(110)", "precursor": "WCl5", "co_reactants": ["H2O"], "about": "A calculated cycle of thermal atomic layer deposition (ALD), in growth on one face of the film itself, so it says nothing of nucleation on another material. Its values are calculated, and use a measurement only where they say so. The precursor and the process may never have been tried, and volatility wasn't calculated. * marks an adsorbed species, (g) a gas and (s) a solid. Formulas show which atoms are joined, and no multiple bonds.", "caveat": "In rev-vdW-DF2's tests of this slab with Cl, CO and an adatom, a finer k-mesh than the energies' moved an energy of adsorption by up to 0.04 eV (2.1%), a wider cell (where the site was the same) by 0.010 eV (0.5%), and more held layers by 0.02 eV (0.8%), where the percentages are of those energies' mean size.", "series": ["Thermal ALD on W(110) with H2O, in which the metal's precursor changes", "Thermal ALD on W(110) from WCl5, in which the co-reactant changes", "Thermal ALD from WCl5 and H2O, in which the film or its face changes"], "conditions": "WCl5 at 10 Pa for 2 s, then H2O at 100 Pa for 10 s, each followed by 5 s in vacuum.", "method": {"slab": "The slab was cut from the crystal at rev-vdW-DF2's lattice (a = 3.172 Å), and is 6.7 Å thick, with its lowest 50% of atoms held.", "dft": "Plane-wave PAW DFT in our DFT code. Each adsorbed fragment and each step was calculated alone on a slab about 11 to 14 Å wide. Learned potentials proposed poses and paths, and rev-vdW-DF2 gave the structures and the adsorbates' harmonic vibrations. r²SCAN+rVV10, optB88-vdW and RPBE are single points on those. optB88-vdW is close kin to rev-vdW-DF2, so their agreement shows little. RPBE has no dispersion, and can leave a molecule unbound on those structures, which acts as a false barrier to its landing, so its kinetics means little for bulky precursors.", "network": "The steps were listed by rule: the loss of each ligand, the scissions of small fragments, chosen transfers of H and of ligands, and the ways to volatile products. A step outside that list may be faster. A metal complex or silane that any of our cycles doses is taken only in the pose in which it lands, even where a step makes it on the face. Some have a form that is lower by 0.2 to about 2 eV, so such a step can be far too slow.", "rates": "Harmonic transition-state theory, on the adsorbates' own modes less a saddle's lowest, with those under 50 cm⁻¹ raised to that, and ideal gases with their full entropy. There's no tunnelling, and equivalent paths count once. Diffusion and a molecule's landing in its adsorbed state are assumed to have no barrier. An atom joins or leaves a solid, with no barrier, as a bare adatom. On a flat face a lone one usually lies well above the solid, so the last ligand may leave more easily at a real step or island. A metal atom can also do so with one of the face's O, as at a kink, and in a further run with one halogen. Either can give etching, which may or may not be real. Where DFT's layers of a compound film's own elements, or of Al or Zn, gather into islands, atoms also pass straight between those and the solids, which can speed etching as well as growth, though a step's values are a lone adatom's. Other atoms first have to leave theirs.", "simulation": "Our own mean-field rate equations, with 15 sites a nm² and nothing fitted to measurements, ran from the clean face for up to 100 cycles. Residues can go on building up for thousands, so even a growth that isn't marked as still changing may later fall, or stop. By-products never return, one with a metal, Si or B but no C or H leaves no faster than its vapour pressure in that functional allows (where it isn't also a reactant, and the calculated solids and 100 Pa of O2 can make it up; RPBE's is often many powers of ten above the others', and can give false etching), and the face keeps its structure. In a cycle, residues stay on top and block the face, and a solid that their chemical potentials favour is only noted. The precursor was also run by itself, on the steps that all its cycles on this face share, and once more with its metal's carbides, nitrides, oxides and phosphides free to grow and one atomic layer of the film within reach. Any carbon of its own can also become graphite, with no barrier, in a third such run, and in no other. In those three its own O, and its N except on a nitride, are crowded as its other fragments are. No other solid has a surface of its own, so the model can miss the growth of an oxide that ends a real window. The cycles ended sooner only where they repeated exactly, or were very slow to integrate. Any others are marked as still changing if their deposit varied by over 5% plus 0.005 atoms a nm² in the last 30, unless they swing. A swing's mean can depend on the time steps. Bare foreign adatoms that are under 1e-20 a site name no solid, unless the face also holds islands of them, or bare carbon chains.", "crowding": "A fragment's binding weakens as in DFT's layers of it, or of one with the same two or more atoms other than H, and steeply beyond the densest, which a small cell can make too sharp for a large ligand. Any other, and NH3, is raised by the layer's spreading pressure times its van der Waals footprint, and if it's volatile by at most its binding. Any attraction in DFT's layers is left out, unless single atoms gather into islands. A gas with a calculated vapour pressure counts as volatile above 1e-4 Pa, a sharp switch that can itself start or stop the growth. Only this cycle's own layers lend their curves, so another cycle on this face may crowd the same fragment differently. A molecule that may lie on top of the layer takes almost no room, so one that evaporates slowly can pile up past a layer. A metal complex's saddle is raised as its reactants are, and any other by the mean of its two sides. There are no hydrogen bonds between unlike species, so NH3 and H2O are hindered too much. In 5678 of our rev-vdW-DF2 calculations of a fragment or a saddle in a layer of another, made after this rule was chosen, the mean rise was 0.52 eV, and 0.80 eV by this rule, whose mean error was 0.50 eV (77% of the rises' mean size). 40% of those layers were of O, CO, Cl or F, and 75% on pure metals. A full layer can jam, since a step's products need their whole size in it, which can give a false lack of growth. Growth can be very sensitive to those sizes: making one residue 7% smaller cut one cycle's a hundredfold, and giving fragments that differ only in H their own sizes, in place of one, moved some onsets by over 200 K, in several functionals alike. The model also assumes that H crowds only H, that bare metal atoms crowd only each other, that a co-reactant's own O, N, halogen, Si, B, Al or Zn species crowd only each other (but for O beside a halide or oxide precursor), and that all the rest crowd each other. In DFT's layers those groups do crowd each other. The assumption stands in for a real layer's defects and for reactions on top of it, so the groups' amounts can add up to more than a real face holds. One further run has a single group."}, "checks_against_measurements": ["This model missed our pass mark against published processes (70% of each outcome right, and temperatures within 50 K, better than guessing their median and 75% in order). So did an earlier version, whose cases guided its changes. It ran at its own doses, on flat faces, and is fitted to no case, but wasn't built blind to any. Growth counted, self-limited or not, at any temperature that the paper tried, unless one foreign solid stayed favoured. The figures are rev-vdW-DF2's. Its new cases are too few for a pass. Of 6 processes that grew the metal, it grew it in 3, but all of those are just old cases with one more dose. In 6 that grew an oxide or a nitride, it grew no metal, but nothing else either. For 7 precursors, its temperatures of decomposition were a mean 219 K from the published ones (42% of the absolute temperature; +162 K with its sign), or 120 K (23%; +40 K) if their carbon can become graphite, against 85 K for guessing their median. Many of the published ones are only upper bounds, and one is disputed. On the old cases, which are no test of the changes, it grew the metal in 19 of the 24 that did (RPBE in 4, and rev-vdW-DF2 in 2 if every adsorbate crowds every other), and wrongly in 3 of the 11 that didn't. It was off by 78 K (16%; +58 K) in 18 lowest reported temperatures of growth, against 47 K for guessing, and by 267 K (50%; +255 K) in 8 of decomposition, or 126 K (24%; +37 K) with graphite, against 86 K. Temperatures outside 50 to 650 °C count as those ends, and without graphite 9 of the 15 precursors didn't decompose below 650 °C. Most of the processes that grew the metal burn the ligands of Ru, Rh or Ir, and none confirms the model's growth from a chloride, or of a silicide or an aluminide.", "The model also missed our pass mark on published processes for Co, Cu, Ni, Pt, W and four nitrides, with no silicide or aluminide among them. They were listed beforehand, but the model was then changed after runs on closely related cycles, and a few weren't calculated. In rev-vdW-DF2 it grew the metal in 13 of 15 that did (7 if every adsorbate crowds every other, and 4 in RPBE), though two of those were only a Cu precursor's own decomposition. The count stayed at 13 until more of nitrogen's steps were added, which made it 14, but that came after these results had been seen, so the gain is no test. It grew the metal in just 2 of 12 more that had been set aside as poorer tests. It grew a conducting nitride in 2 of 10 that did, and only from 450 °C. Of 28 that gave an oxide, another nitride or nothing, it wrongly grew the conductor in 11 (4 with that crowding), and nothing in 14. With O₂ or O₃ as the only co-reactant, all 12 processes of Co, Cu, Ni and W really gave oxides, but it gave the metal in 7. It was off by a mean 122 K (23% of the absolute temperature; +89 K with its sign) in 11 lowest reported temperatures of growth, most of all on the nitrides, against 79 K for guessing their median. In 11 temperatures of decomposition, many only bounds and none on Cu or Ni, it was off by 264 K (51%; +264 K), or 135 K (26%; +84 K) with graphite, against 66 K. Those figures count as 650 °C the 2 that didn't grow below that, and the 7 that didn't decompose (1 with graphite).", "Against the tabulated enthalpies of 26 whole reactions of 12 precursors (halides, carbonyls and RuO₄), for each molecule of precursor, the mean absolute error was 1.57 eV (47% of the mean size) in rev-vdW-DF2, 1.59 (47%) in r²SCAN+rVV10, 1.94 (57%) in optB88-vdW and 1.76 (52%) in RPBE. Every one was too far uphill in every method, so the methods' spread doesn't show this error. VASP repeated three of them in all but RPBE, and was a further 0.05 to 0.36 eV uphill (2% to 13% of the error). In rev-vdW-DF2, 93 differences between them of over 0.3 eV (5.1 on average) were 15% off, and 95% had the right sign. So rev-vdW-DF2 missed our pass mark (0.5 eV and 15%). For 3 that burn two precursors' ligands, the mean absolute error was 5.53 eV (8.9% of the mean size) in rev-vdW-DF2, 4.46 (7.1%) in r²SCAN+rVV10, 5.67 (9.1%) in optB88-vdW and 4.88 (7.8%) in RPBE. So rev-vdW-DF2 missed our pass mark (the same).", "Against 15 barriers of small molecules on Ru, Rh, Ir and NiAl, derived from measurements (three are those of functionals that match molecular beams, one of them RPBE), the mean absolute error was 0.41 eV (46% of the mean size) in rev-vdW-DF2, 0.50 (55%) in r²SCAN+rVV10, 0.35 (39%) in optB88-vdW and 0.16 (18%) in RPBE. On average rev-vdW-DF2 put the 7 from the gas 0.56 eV (77%) too low, the 5 splittings on the surface 0.29 eV (31%) too low and the 3 recombinations 0.28 eV (22%) too high. In rev-vdW-DF2, 29 differences between them of over 0.2 eV (0.87 on average) were 58% off, and 86% had the right sign. So rev-vdW-DF2 missed our pass mark (0.2 eV and 25%, with differences under 50% off and 85% right in sign). RPBE met it. Trends between faces are barely tested. No measured case had a halogen, a precursor or a large ligand, or was on Mo or a silicide.", "Against 9 binding energies of H, O and small molecules on Ru, Rh and Ir, derived from measurements, the mean absolute error was 0.33 eV (29% of the mean size) in rev-vdW-DF2, 0.49 (43%) in r²SCAN+rVV10, 0.33 (29%) in optB88-vdW and 0.29 (25%) in RPBE. In rev-vdW-DF2, all of them were too strong. RPBE's error is mostly that of NH₃ and two alkanes, which it binds too weakly or not at all. In rev-vdW-DF2, 7 differences between them of over 0.2 eV (0.61 on average) were 25% off, and 100% had the right sign. So rev-vdW-DF2 missed our pass mark (0.2 eV and 25%, with differences under 50% off and 85% right in sign). Trends between faces are barely tested. No measured case had a halogen, a precursor or a large ligand, or was on Mo or a compound."], "this_network": {"fragments": 23, "steps": {"with a saddle": 24, "with no saddle on their lowest proposed path": 3, "with an estimated top": 3, "dropped, since a fragment of theirs falls apart by itself": 1}, "layers": 4}, "how_steps_are_given": "Each functional's list is the reaction energy and the barrier (electronic, in eV), and log10 of the rate constant per second at 200, 300 and 400 °C. All are for the bare face, and count from reactants that lie apart, so crowding changes them. A rate is the constant times each reactant's coverage, and a landing's is for one site at its dose's pressure. The bonds and the prefactor are rev-vdW-DF2's, and the prefactor goes with the electronic barrier at 300 °C. The lists of fastest steps rank only scissions, chosen transfers and desorption, and not additions or most other reverse steps, which may be faster.", "cycle": {"simulation": "rev-vdW-DF2's at 400 °C", "outcome": "no growth of W, with solid W17O47 favoured", "route": "A closed route for one unit of film, which doesn't run at any useful rate. It's pieced together from the commonest steps in any of that simulation's cycles, with a preference for taking up a co-reactant and for ordinary by-products.", "net": {"reaction": "WCl5(g) + 5/2 H2O(g) → W(s) + 5/4 O2(g) + 5 HCl(g)", "electronic energy, and free energy at 200, 300 and 400 °C with each gas at 1 bar, in eV": {"rev-vdW-DF2": [6.77, 4.67, 4.33, 3.99], "r²SCAN+rVV10": [6.97, 4.87, 4.54, 4.2], "optB88-vdW": [7.03, 4.94, 4.6, 4.26], "RPBE": [6.44, 4.34, 4.0, 3.66]}, "agreement": "The functionals agree on the sign at 300 °C, where they differ by up to 0.60 eV, or 14% of its mean size.", "by_other_methods": {"about": "Enthalpy at 298 K, partly from measurement. The gases and the solid's free atoms are in each method, in Gaussians, with rev-vdW-DF2's vibrations. The atoms condense by their elements' measured enthalpies of sublimation (CRC Handbook, 2000), and a compound forms from its elements in rev-vdW-DF2. It has no spin–orbit coupling, whose lowering of a heavy atom would put deposition further downhill. No rate or simulation uses it. Against the tabulated enthalpies of 12 reductions of gaseous halides and oxides by H₂, the mean absolute error was 0.46 eV (20% of the mean size) in ωB97M-V, 0.55 (23%) in ωB97M(2) and 0.35 (15%) in CCSD(T). So ωB97M-V missed our pass mark (0.5 eV and 15%). On the 26 reactions by which the slabs' methods were checked, the mean absolute error was 0.72 eV (21% of the mean size) in ωB97M-V, 0.85 (25%) in ωB97M(2) and 0.32 (9.4%) in CCSD(T). On the 3 that burn ligands, the mean absolute error was 1.68 eV (2.7% of the mean size) in ωB97M-V, 1.68 (2.7%) in ωB97M(2) and 0.32 (2.1%) in CCSD(T) (on the 1 that gave a value). No scored case had Rh or Ir.", "enthalpy_at_25_°C_eV": {"CCSD(T)": 6.17, "ωB97M-V": 5.92, "ωB97M(2)": 6.4}}}, "doses": [{"dose": "WCl5", "sum": "WCl5(g) → W(s) + 5 Cl*", "steps": [{"step": "WCl5(g) → WCl5*", "rev-vdW-DF2": [-5.7, 0.0, 3.6, 3.6, 3.6], "r²SCAN+rVV10": [-6.14, 0.0, 3.6, 3.6, 3.6], "optB88-vdW": [-5.54, 0.0, 3.6, 3.6, 3.6], "RPBE": [-3.6, 0.0, 3.6, 3.6, 3.6]}, {"step": "WCl5* → WCl4* + Cl*, with no saddle by assumption", "note": "Many starts of WCl5* fell apart as they relaxed on the learned potential PET-MAD, so the simulation lets it split and rejoin with no saddle, beside any path that has one. DFT didn't test that.", "reaction_energy_eV": {"rev-vdW-DF2": -0.87, "r²SCAN+rVV10": -0.96, "optB88-vdW": -0.84, "RPBE": -0.74}}, {"step": "WCl4* → WCl3* + Cl*", "note": "In DFT further bonds parted beyond its top.", "rev-vdW-DF2": [-0.52, 0.02, 12.6, 12.6, 12.6], "r²SCAN+rVV10": [-0.58, 0.0, 12.8, 12.8, 12.8], "optB88-vdW": [-0.53, 0.03, 12.5, 12.5, 12.6], "RPBE": [-0.84, 0.07, 12.1, 12.2, 12.3], "bonds_at_the_saddle": "W–Cl 2.79 Å", "log10_prefactor": 12.8}, {"step": "WCl3* → WCl2* + Cl*", "rev-vdW-DF2": [-0.89, 0.41, 8.5, 9.3, 9.8], "r²SCAN+rVV10": [-1.0, 0.43, 8.3, 9.1, 9.6], "optB88-vdW": [-0.84, 0.41, 8.5, 9.3, 9.8], "RPBE": [-0.68, 0.56, 6.9, 7.9, 8.6], "bonds_at_the_saddle": "W–Cl 2.46 Å", "log10_prefactor": 12.8}, {"step": "WCl2* → WCl* + Cl*", "rev-vdW-DF2": [0.08, 0.74, 5.3, 6.7, 7.7], "r²SCAN+rVV10": [-0.05, 0.8, 4.7, 6.2, 7.3], "optB88-vdW": [0.09, 0.75, 5.3, 6.7, 7.7], "RPBE": [-0.1, 0.79, 4.8, 6.3, 7.3], "bonds_at_the_saddle": "W–Cl 3.09 Å", "log10_prefactor": 13.2}, {"step": "WCl* → W* + Cl*", "rev-vdW-DF2": [-0.03, 0.47, 7.5, 8.4, 9.0], "r²SCAN+rVV10": [-0.03, 0.55, 6.6, 7.6, 8.3], "optB88-vdW": [0.03, 0.49, 7.3, 8.2, 8.8], "RPBE": [0.32, 0.77, 4.3, 5.7, 6.7], "bonds_at_the_saddle": "W–Cl 2.92 Å", "log10_prefactor": 12.5}, {"step": "W* → W(s)", "reaction_energy_eV": {"rev-vdW-DF2": -1.3, "r²SCAN+rVV10": -1.36, "optB88-vdW": -1.22, "RPBE": -1.2}}]}, {"dose": "H2O", "sum": "5/2 H2O(g) + 5 Cl* → 5/4 O2(g) + 5 HCl(g)", "steps": [{"step": "H2O(g) → H2O*", "times": "5/2", "rev-vdW-DF2": [-0.72, 0.0, 5.3, 5.2, 5.2], "r²SCAN+rVV10": [-0.86, 0.0, 5.3, 5.2, 5.2], "optB88-vdW": [-0.72, 0.0, 5.3, 5.2, 5.2], "RPBE": [-0.33, 0.0, 5.3, 5.2, 5.2]}, {"step": "O2* → O2(g)", "times": "5/4", "rev-vdW-DF2": [1.62, 1.62, -0.9, 2.0, 4.0], "r²SCAN+rVV10": [1.41, 1.41, 1.3, 3.8, 5.5], "optB88-vdW": [1.65, 1.65, -1.2, 1.7, 3.7], "RPBE": [1.17, 1.17, 3.9, 5.9, 7.3], "log10_prefactor": 16.2}, {"step": "H2O* + O* → 2 OH*", "times": "5/2", "rev-vdW-DF2": [-0.03, 0.37, 9.1, 9.6, 9.9], "r²SCAN+rVV10": [-0.12, 0.33, 9.9, 10.2], "optB88-vdW": [-0.03, 0.39, 8.8, 9.7], "RPBE": [0.22, 0.57, 6.9, 7.8, 8.4], "bonds_at_the_saddle": "O–H 1.19 Å, H–O 1.23 Å", "log10_prefactor": 12.8}, {"step": "Cl* + OH* → HCl* + O*", "times": "5", "note": "Its lowest proposed path had no saddle. Any further barrier is the height of a pose on that path over the lowest one.", "rev-vdW-DF2": [1.09, 1.09, 3.8, 5.6, 6.7], "r²SCAN+rVV10": [1.23, 1.23, 2.3, 4.3, 5.6], "optB88-vdW": [1.05, 1.05, 4.2, 5.9, 7.0], "RPBE": [0.88, 0.88, 5.2, 6.6, 7.5], "log10_prefactor": 15.1}, {"step": "HCl* → HCl(g)", "times": "5", "rev-vdW-DF2": [0.34, 0.34, 10.9, 11.4, 11.7], "r²SCAN+rVV10": [0.43, 0.43, 10.0, 10.6, 11.1], "optB88-vdW": [0.35, 0.35, 10.8, 11.3, 11.6], "RPBE": [-0.07, 0.0, 13.0, 13.1, 13.1], "log10_prefactor": 14.4}, {"step": "2 O* → O2*, with no saddle by assumption", "times": "5/4", "note": "Many starts of O2* fell apart as they relaxed on the learned potential PET-MAD, so the simulation lets it split and rejoin with no saddle, beside any path that has one. DFT didn't test that.", "reaction_energy_eV": {"rev-vdW-DF2": 6.97, "r²SCAN+rVV10": 7.58, "optB88-vdW": 6.98, "RPBE": 6.43}}]}]}, "competing_reactions": {"fastest_steps_of_each_reactant_and_ligand": {"WCl5*": [{"step": "WCl5* → WCl4* + Cl*, with no saddle by assumption", "values": "as above"}, {"step": "WCl5* → WCl4* + Cl*", "rev-vdW-DF2": [-0.87, 0.1, 11.7, 11.9, 12.0], "r²SCAN+rVV10": [-0.96, 0.07, 12.1, 12.2, 12.3], "optB88-vdW": [-0.84, 0.11, 11.6, 11.8, 12.0], "RPBE": [-0.74, 0.13, 11.4, 11.6, 11.8], "bonds_at_the_saddle": "W–Cl 2.78 Å", "log10_prefactor": 12.8}, {"step": "WCl5* + H* → WCl4* + HCl*", "note": "Its top isn't a converged saddle, but is held where a learned potential's was.", "rev-vdW-DF2": [1.51, -5.0], "r²SCAN+rVV10": [1.68, 2.44, -10.7, -6.0, -2.8], "optB88-vdW": [1.48, 2.29, -9.0, -4.7, -1.6], "RPBE": [1.44, 2.26, -8.7, -4.4, -1.4], "log10_prefactor": 15.4}, {"step": "WCl5* → WCl5(g)", "rev-vdW-DF2": [5.7, 5.7, -41.7, -31.3, -24.0], "r²SCAN+rVV10": [6.14, 6.14, -46.4, -35.2, -27.3], "optB88-vdW": [5.54, 5.54, -40.0, -29.9, -22.8], "RPBE": [3.6, 3.6, -19.3, -12.8, -8.3], "log10_prefactor": 18.8}], "H2O*": [{"step": "H2O* → OH* + H*", "rev-vdW-DF2": [-1.32, 0.46, 9.2, 9.7, 10.1], "r²SCAN+rVV10": [-1.53, 0.44, 9.3, 9.8, 10.2], "optB88-vdW": [-1.3, 0.5, 8.7, 9.3, 9.8], "RPBE": [-1.08, 0.61, 7.5, 8.4, 8.9], "bonds_at_the_saddle": "O–H 1.18 Å", "log10_prefactor": 13.7}, {"step": "H2O* + O* → 2 OH*", "values": "as above"}, {"step": "H2O* → H2O(g)", "rev-vdW-DF2": [0.72, 0.72, 8.2, 9.3, 10.1], "r²SCAN+rVV10": [0.86, 0.86, 6.7, 8.2, 9.1], "optB88-vdW": [0.72, 0.72, 8.2, 10.1], "RPBE": [0.33, 0.33, 12.4, 12.8, 13.1], "log10_prefactor": 15.7}]}, "the_precursor_alone": {"about": "One dose and purge of the precursor on the clean face at 400 °C, in rev-vdW-DF2's simulation.", "gases_given_off_less_taken_up_per_nm2": {"WCl5(g)": -5.9, "WCl4(g)": 4.0, "Cl2(g)": 1.4}, "left_on_each_nm2": {"Cl*": 10}, "doubt": "For its gases to leave at 400 °C, the model's crowding has to weaken their binding: WCl4's by at least 2.8 eV and Cl2's by at least 3.4 eV. On a real face they may stay, or react in another way.", "one_of_its_routes": "WCl5(g) → WCl4(g) + Cl*", "steps": [{"step": "WCl5(g) → WCl5*", "values": "as above"}, {"step": "WCl5* → WCl4* + Cl*, with no saddle by assumption", "values": "as above"}, {"step": "WCl4* → WCl4(g)", "rev-vdW-DF2": [5.45, 5.45, -38.6, -28.6, -21.7], "r²SCAN+rVV10": [5.6, 5.6, -40.1, -29.9, -22.8], "optB88-vdW": [5.3, 5.3, -36.9, -27.3, -20.5], "RPBE": [3.36, 3.36, -16.3, -10.2, -6.0], "log10_prefactor": 19.3}]}, "by_thermodynamics": {"about": "Each reactant's most favourable overall reaction by itself or with the film, whatever its rate, among the calculated solids and this network's gases, by rev-vdW-DF2's free energy at 300 °C.", "WCl5": "none", "H2O": {"reaction": "0.3617 W(s) + H2O(g) → 0.02128 W17O47(s) + H2(g)", "electronic energy, and free energy at 200, 300 and 400 °C with each gas at 1 bar, in eV": {"rev-vdW-DF2": [-0.67, -0.65, -0.61, -0.58], "r²SCAN+rVV10": [-0.68, -0.66, -0.62, -0.59], "optB88-vdW": [-0.85, -0.83, -0.79, -0.76], "RPBE": [-0.35, -0.33, -0.29, -0.26]}, "agreement": "The functionals agree on the sign at 300 °C, where they differ by up to 0.50 eV, or 87% of its mean size."}}, "decomposition_in_the_gas": {"method": "Single points in Gaussian bases in our DFT code, on PBE0-D3(BJ) structures, for the single steps that a search with the learned potential OrbMol-v2 found likeliest. Saddles have transition-state theory's rates, and bonds that break without one a ceiling, from rejoining at every collision. The rates are for 10 Pa of the vapour in 100 Pa of N2, and are forward ones alone, so less is lost where the products rejoin. Surfaces, chains and routes of several steps aren't counted, and can be far faster. Against 5 measured rates of silanes' and aluminium alkyls' eliminations at high pressure, the rates were off by a mean factor of 18.1 in ωB97M-V, 19.8 in PBE0-D3(BJ) and 86.0 in r²SCAN-D4. As free-energy barriers, in ωB97M-V, 8 differences between them of over 0.2 eV (0.68 on average) were 29% off, and 100% had the right sign. So ωB97M-V missed our pass mark (tenfold, with differences under 50% off and 85% right in sign). No transition metal's rate was checked, nor the slowing at low pressure. These rates aren't in the simulation.", "WCl5": {"fastest_at_400_°C": "WCl5 → WCl4 + Cl", "log10 of a ceiling on the calculated channels' forward rate per second at 200, 300 and 400 °C": {"ωB97M-V": [-11.3, -6.5, -3.4], "PBE0-D3(BJ)": [-12.7, -7.7, -4.2], "r²SCAN-D4": [-14.1, -8.8, -5.2], "ωB97M(2)": [-12.9, -7.8, -4.4], "CCSD(T)": [-11.7, -6.9, -3.6]}}, "H2O": {"fastest_at_400_°C": "H2O → OH + H", "log10 of a ceiling on the calculated channels' forward rate per second at 200, 300 and 400 °C": {"ωB97M-V": [-45.4, -36.0, -29.4], "PBE0-D3(BJ)": [-44.1, -35.0, -28.5], "r²SCAN-D4": [-44.1, -34.9, -28.5], "ωB97M(2)": [-45.7, -36.3, -29.6], "CCSD(T)": [-45.7, -36.3, -29.6]}}}}, "simulated_growth": {"about": "Simulated every 25 °C. Growth is the metal's atoms a nm² in the last cycle, and counts from 0.15. It's unlimited, as in chemical vapour deposition, if it's over 30 or if a dose of the precursor by itself still deposits over a quarter as much after 200 to 1,900 s of it, on the shared steps, which lack any traps or routes that this cycle's add. That deposit may then still be changing, by tenfold or more. What one reactant deposits otherwise is named at about that share, and etching is a net loss of the metal. Such rates assume an endless supply of gas. Self-limited growth needn't be saturated, since the cycle may clear the residues that stop a reactant by itself. A window is where growth is self-limited, the metal's share of the deposit is within 9 at.% of the film's, the precursor doesn't go on depositing with its residues, and no foreign solid is named. One is named only if it's favoured at the end of every dose (in unlimited growth, of the precursor's), among the elements and the incomplete set of compounds, nearly all binary, that were calculated. The face also has to hold over one atom a nm² of each of its foreign elements, even if only in whole ligands, so a solid may be favoured within a window too. Of several, the one that gains most for each of its atoms is named, though another may be more stable. Where the cycles swing, and no solid passes that test in all of them, one that passes it in over half of them is named. All four functionals put every checked deposition from a halide, a carbonyl or RuO4 too far uphill, by about half of its enthalpy's mean size, so a lack of growth, or etching, may be false even where they agree.", "doubt": "WCl4 leaves as fast as its vapour pressure in the model allows at 125 °C in rev-vdW-DF2; 75 °C in r²SCAN+rVV10; 150 °C in optB88-vdW. That rate is an upper bound, and the pressure can be several powers of ten off, so any etching, onset or end of growth there is unsure. Up to 400 °C the film is etched as WO2Cl2 in only some functionals (350 to 400 °C in RPBE), so that may be their error. Near or below the simulated amounts of O*, DFT's layers rebuild the face or react, so their saturation is unsure, and a real face may go on reacting.", "rev-vdW-DF2": {"outcomes": {"50 to 75 °C": "no growth of W", "100 to 650 °C": "no growth of W, with solid W17O47 favoured"}, "°C": [100, 150, 200, 250, 300, 350, 400], "W in a cycle": [0, 0, 0, 0, 0, 0, 0], "W from the precursor alone": [0, 0, 0, 0, 0, 0, 0], "at_400_°C_where_the_cycles_give_no_growth": {"left_on_each_nm2": {"O*": 14}}}, "r²SCAN+rVV10": {"outcomes": {"50 °C": "no growth of W", "75 °C": "no growth of W, with solid WO2 favoured", "100 °C": "no growth of W, with solid W17O47 favoured", "125 °C": "no growth of W, with solid WCl3 favoured", "150 °C": "no growth of W, with solid WCl2 favoured", "175 to 650 °C": "no growth of W, with solid W17O47 favoured"}, "°C": [100, 150, 200, 250, 300, 350, 400], "W in a cycle": [0, 0, 0, 0, 0, 0, 0], "W from the precursor alone": [0, 0, 0, 0, 0, 0, 0], "at_400_°C_where_the_cycles_give_no_growth": {"left_on_each_nm2": {"O*": 14}}}, "optB88-vdW": {"outcomes": {"50 to 100 °C": "no growth of W", "125 to 650 °C": "no growth of W, with solid W17O47 favoured"}, "°C": [100, 150, 200, 250, 300, 350, 400], "W in a cycle": [0, 0, 0, 0, 0, 0, 0], "W from the precursor alone": [0.0057, 0.015, 0, 0, 0, 0, 0], "at_400_°C_where_the_cycles_give_no_growth": {"left_on_each_nm2": {"O*": 14}}}, "RPBE": {"outcomes": {"50 to 325 °C": "no growth of W", "350 to 450 °C": "etching", "475 to 650 °C": "no growth of W, with solid W17O47 favoured"}, "°C": [100, 150, 200, 250, 300, 350, 400], "W in a cycle": [0, 0, 0, 0, 0, -0.43, -0.73], "W from the precursor alone": [0, 0, 0, 0, 0, -0.014, -0.4], "at_325_°C_where_the_cycles_give_no_growth": {"left_on_each_nm2": {"Cl*": 8.2, "O*": 1.3}}}, "rev-vdW-DF2, if every adsorbate crowds every other": {"50 to 125 °C": "no growth of W", "150 °C": "no growth of W, with solid WCl4 favoured", "175 to 225 °C": "no growth of W, with solid WCl3 favoured", "250 to 300 °C": "no growth of W", "325 to 650 °C": "no growth of W, with solid W17O47 favoured"}, "rev-vdW-DF2, if a metal atom can join or leave the film with one halogen, as at a kink": {"50 to 75 °C": "no growth of W", "100 to 650 °C": "no growth of W, with solid W17O47 favoured"}}, "one_simulated_cycle": {"about": "Cycle 100 of rev-vdW-DF2's simulation at 400 °C, on each nm². Only the largest amounts are given.", "doses": [{"dose": "WCl5", "gases_given_off_less_taken_up": {}, "left_after_its_purge": {"O*": 14}}, {"dose": "H2O", "gases_given_off_less_taken_up": {}, "left_after_its_purge": {"O*": 14}}]}, "simulated_window_up_to_400_°C": {"rev-vdW-DF2": "none", "r²SCAN+rVV10": "none", "optB88-vdW": "none", "RPBE": "none", "agreement": "No functional has one.", "rev-vdW-DF2, if every adsorbate crowds every other": "none", "rev-vdW-DF2, if a metal atom can join or leave the film with one halogen, as at a kink": "none"}}